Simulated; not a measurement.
{"formula": "Mn3Ni9Ga3Al", "space_group": "Pm-3m", "property": "electric field gradients and quadrupole couplings", "method": {"name": "r²SCAN", "program": "our DFT code", "known_error": "In our tests on 74 crystals, none a known magnet or with a U, 83 quadrupole couplings lay typically 10% from the measured ones, but small ones can be far off, and in four salts with nearly degenerate d orbitals Fe's Mössbauer splittings were mostly 1.6 to 3 times too large."}, "notes": ["The gradients are for atoms at rest. Vzz is the tensor's principal value of largest size. A coupling is the size of eQVzz/h, for the isotope's tabulated quadrupole moment Q (Stone, IAEA, INDC(NDS)-0833, 2021). A site's number counts its element's sites in the structure's order.", "The gradients are those of the magnetic state, whose order, uneven filling of the orbitals or slight distortion can give a site a gradient or an asymmetry that the structure's symmetry forbids. Where it makes a site's atoms differ, the largest is given. An NQR line leaves out the hyperfine field of that order, which would split it.", "The remaining notes are on the crystal's structure and ground state.", "r²SCAN can give a metal moments that are too large, or that the real one lacks, and can choose the wrong order."], "caution": "Some of these results are doubtful; see the notes after them.", "structure": {"cell": {"a": 5.733}, "sites": [["Mn", "3c", 0, 0.5, 0.5], ["Ni", "1a", 0, 0, 0], ["Ni", "8g", 0.2465, 0.2465, 0.2465], ["Ga", "3d", 0.5, 0, 0], ["Al", "1b", 0.5, 0.5, 0.5]], "relaxed_in": "r²SCAN", "starting_structure": "a calculated one, made by putting other elements into a structure from the Materials Project or the Crystallography Open Database and relaxing it with the learned potential PET-OMat"}, "values": {"sites": {"Mn": {"Vzz_1e21_V_per_m2": -0.55, "asymmetry": 0.0, "isotope": "55Mn", "quadrupole_coupling_size_MHz": 4.39, "highest_NQR_line_MHz": 1.32}, "Ni1": {"Vzz_1e21_V_per_m2": 0.0}, "Ni2": {"Vzz_1e21_V_per_m2": -1.01, "asymmetry": 0.0, "isotope": "61Ni", "quadrupole_coupling_size_MHz": 3.95, "highest_NQR_line_MHz": 1.97}, "Ga": {"Vzz_1e21_V_per_m2": 0.32, "asymmetry": 0.0, "Vzz_axis": "along ⟨100⟩", "isotope": "69Ga", "quadrupole_coupling_size_MHz": 1.33, "highest_NQR_line_MHz": 0.666}, "Al": {"Vzz_1e21_V_per_m2": 0.0}}}, "ground_state": {"method": "r²SCAN", "program": "our DFT code", "energy_above_hull_meV_per_atom": 30, "magnetic_order": "ferromagnetic"}, "notes_on_the_results": {"notes": ["Among the atoms of Ga, Vzz lies along 3 different directions.", "By Löwdin's projections, Ga's p orbital along the axis of Vzz holds 0.97 electrons, and the two across it 0.97 each on average. These counts move charge from anions to cations, so they compare only between sites with like neighbours, and to about 0.03 electron. In our tests an imbalance of under 0.2 electron followed the gradient poorly.", "The gradient at Ni2 is less sure than the known error says. In our repeats of gradients over 0.3 × 10²¹ V/m² that passed our other checks, our DFT code's and VASP's sizes differed by over a quarter at 17 of 48 sites of Ni and 12 of 44 of Ir, against 4% of all others.", "At Mn and Ni2, a coarser mesh of k-points may change the gradient by up to a quarter, or by 0.04 × 10²¹ V/m² where it is small."]}, "run_times": {"this_property": ["Our DFT code, r²SCAN single point with electric field gradients, 2 runs (16 atoms, spin-polarised): 32 s (500 k-points) and 65 s (11×11×11 k-mesh) on 16 vCPUs (Intel Xeon).", "Our DFT code, r²SCAN single point (16 atoms, 500 k-points, spin-polarised): 20 s on 16 vCPUs (AMD EPYC).", "Together these used 31 vCPU-minutes."]}}